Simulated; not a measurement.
{"formula": "CeMn2Si2", "space_group": "I4/mmm", "property": "magnetic ground state among collinear orders", "method": {"name": "r²SCAN", "program": "dft", "known_error": "On compounds of Ce, Yb and the actinides in our tests, it told rightly whether a magnet has a net moment or is an antiferromagnet in 29 of 41, and gave moments to 30 of 43 that have no magnetic order."}, "notes": ["The moments are spins alone, and a site's is that within a sphere whose radius is about 0.4 of its atom's shortest bond.", "The polarisation is averaged over about 0.1 eV.", "Moments that are too large can reverse the polarisation's sign, as they do in iron.", "r²SCAN leaves the 4f electron of trivalent Ce at the Fermi level, which can make an insulator a metal. A partly filled 4f shell has several states in r²SCAN, and a calculation can end in one that is up to 0.1 eV per atom above the lowest.", "In our tests r²SCAN made most magnetic metals' net moments too large, a few by over half. A weak moment can be several times too large, and even a large one may not be real.", "r²SCAN's large moments on Mn made several metals' volumes over 5% too large in our tests.", "The moment on Ce is the spin alone, without the orbital moment, which opposes the spin and is usually larger."], "caution": "Some of these results are doubtful; see the notes after them.", "structure": {"cell": {"a": 4.134, "c": 10.425}, "sites": [["Ce", "2a", 0, 0, 0], ["Mn", "4d", 0, 0.5, 0.25], ["Si", "4e", 0, 0, 0.3827]], "relaxed_in": "r²SCAN", "starting_structure": "a calculated one from the Materials Project"}, "values": {"magnetic_order": "ferrimagnetic", "kind_of_order_is_decided_in_this_method": false, "net_moment_μB_per_formula_unit": 1.03, "magnetisation_T": 0.14, "site_moments_μB": {"Ce": 0.9, "Mn": [3.44, -3.4]}, "spin_polarisation_at_fermi_level_percent": 21, "list_of_orders": [{"order": "the ground state's order (spins opposed in all of the Mn–Mn pairs at 2.92 Å, all at 5.21 Å and half of the Ce–Mn pairs at 3.33 Å)", "energy_meV_per_magnetic_atom": -67}, {"order": "spins opposed in all of the Mn–Mn pairs at 2.92 Å, none at 5.21 Å and half of the Ce–Mn pairs at 3.33 Å", "energy_meV_per_magnetic_atom": -47}, {"order": "Ce opposed to Mn (spins opposed in none of the Mn–Mn pairs at 2.92 Å, none at 5.21 Å and all of the Ce–Mn pairs at 3.33 Å)", "energy_meV_per_magnetic_atom": 0}]}, "measured": ["The measured magnetic order of its Mn atoms is antiferromagnetic, with adjacent Mn planes antiparallel, at 4 K, by neutron diffraction, on a powder (Md Din et al., Scientific Reports, 2015).", "The measured ordered moment of its Mn atoms is 2.01 μB, at 4 K, by neutron diffraction, on a powder (Md Din et al., Scientific Reports, 2015).", "A real order can be non-collinear, or repeat over a longer distance than any of the few arrangements that are calculated.", "An ordered moment that is measured by neutrons includes the orbital part, and in an antiferromagnet is lowered by zero-point fluctuations of the spins, while a calculated one is the spin within a sphere."], "ground_state": {"method": "r²SCAN", "program": "dft", "energy_above_hull_meV_per_atom": 0}, "notes_on_the_results": {"notes": ["By their coarse meshes of k-points, the list's energies can be several meV off.", "The magnetic order is undecided, since the lowest states are too close to rank with confidence. One of them has opposed spins and no net moment, and the values are for another. Mn spins are opposed in all of the Mn–Mn pairs at 2.92 Å and in none at 4.13 Å.", "This is the lowest state found from 22 collinear starts. The list's distances and energies, per Ce or Mn atom, are from rougher runs with fewer k-points, on one structure close to the final one. With the two compared states relaxed and with the full k-points, this state lies 98 meV per Ce or Mn atom below parallel spins. The list leaves out further states, from +17.7 up."]}}